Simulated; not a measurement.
{"material": "CrGe on InP(001)", "family": "semiconductors under one contact", "design": {"semiconductor": "InP", "face": "(001)", "contact": "CrGe"}, "method": "Our DFT code. The contact is strained by up to 7% to fit the semiconductor's face, in up to eight orientations. For each, the learned potential PET-MAD searches where the two crystals end and how their outer atoms lie. Cells are ranked by its interface energy plus its energy for straining 1 nm of the contact. The lowest four, of those within 0.4 J/m² of the lowest, are relaxed in r²SCAN with PAW at 480 eV. Each alternates semiconductor and contact, with no vacuum and two interfaces, which are searched separately. Unless the face is polar, its barrier is the mean of the two. The electrostatic potential in the semiconductor's middle places the bulk's HSE06 band edges against r²SCAN's Fermi level, and the result is the mean over the cells. A cell's k-mesh is shifted to leave out the zone's centre and its other high-symmetry points, so that r²SCAN's narrow gap holds the Fermi level back less. VASP supplied the edges' small steps from the k-mesh to the true extrema, and the valence edge's rise by spin–orbit coupling.", "check_against_measurements": {"summary": "The calculated electron barriers were compared with 84 published values, for cleanly laid metals and a few silicides on 16 semiconductors, and their difference between two semiconductors under one contact was 0.42 eV off (root mean square), or 0.38 eV without two partly finished cases. Diamond, SiC, GaN and ZnO were then set aside, as their barriers had been 0.6 to 1.2 eV off in separate checks of changing the contact, and on the other eleven it was 0.30 eV off, against 0.58 eV for predicting none, with barriers that were 0.16 eV too low on average, and nearly 0.4 eV on ZnS, ZnTe and CdTe. The difference between two contacts on one III–V crystal was worse than predicting none, and so was that between two nitrides or other such compounds on Si or Ge. On Ge, counting a later comparison, six of the seven contacts that were calculated under 0.35 eV measure 0.49 to 0.60. The ordered alloys, InAs, GaSb, AlSb, AlP, BP, BAs, BeTe, CdSe, the polar faces of CdS, compound contacts on any of these but Si and Ge, hole barriers, interface energies and the effect of changing the face are unchecked.", "properties": {"electron barrier": {"bar": "missed, with an error in a change of 0.42 eV, against a bar of 0.40 and 1.50 for predicting no change, once two partly finished cases are counted", "least_change_taken_as_resolved": "0.45 eV"}}, "failed": {"a barrier's change between two contacts on one III–V crystal": "an error in a change of 0.22 eV, against a bar of 0.40 and 0.17 for predicting no change", "a barrier's change between two nitrides or other such compounds on Si or Ge": "an error in a change of 0.36 eV, against a bar of 0.40 and 0.26 for predicting no change"}}, "no_result": "4 of its 4 cells gave no result, as their electrons didn't reach self-consistency, their distances or energies were impossible, or their runs were lost.", "run_times": ["structure search with the learned potential PET-MAD, 4 runs (174 to 212 atoms): 1,039 to 1,259 s each on 16 vCPUs (AMD EPYC, Intel Xeon)."]}